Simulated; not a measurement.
{"material": "AlN with Mg on 16.7% of the cation sites and Ta on 8.33% of the cation sites, as a (0001) film at +1% biaxial strain", "wanted": "its permittivity, stiffness and piezoelectric constants", "series": ["AlN with 8 Mg on cation sites and 4 Ta on cation sites, in a cell of 48 formula units, as a film: the strain changes", "AlN with 2n Mg on cation sites and n Ta on cation sites, in a cell of 48 formula units, as a film at +1% strain: the number n changes"], "method": "Plane-wave PAW DFT in our DFT code, at 0 K, in a neutral periodic cell of 48 formula units, Al36Mg8Ta4N48, with a smooth cutoff centred at 570 eV (510 in HSE06). Structures were searched with the learned potential PET-MAD, and relaxed on the forces of r²SCAN+rVV10. The cations are in one fixed quasi-random arrangement. The film is a bulk cell with no surfaces, whose plane is held at this strain from the same composition's stress-free wurtzite phase (positive is tensile). Its height is free. Values in r²SCAN, PBEsol and LDA are each relaxed again in that functional, on its own lattice. Gaps are between the last filled and the first empty level on four k-points that include Γ, after a search for lower electronic states, and HSE06's are on the r²SCAN+rVV10 structures. Optical permittivities and Born charges are by perturbation theory, on k-points that our DFT code refines. The ions' harmonic response, the stiffness and the Berry phases are by finite differences on the k-point (¼, ¼, ¼).", "definitions": "Permittivities are relative and at fixed strain, stiffnesses are at fixed field, and piezoelectric constants are the proper ones. All are those of one domain, with no part from moving walls, hopping defects or a change of phase. Axis 3 is c, from a cation to the anion that it bonds along c, and the tensors are averaged about it. d33f = e33/C33 and e31f = e31 − e33·C13/C33 are a clamped film's, kt² = e33²/(e33² + ε₀·ε33·C33), and the sound speed is the longitudinal one at open circuit. Stiffnesses are the slopes of the stress in the strained state, and C13 is that of σ3. The effective polar frequency is that at which one vibration with all the Born charges' strength would give the ions' part of the permittivity. The shifts are means along axis 3, for a field or a strain along it, and linearity is tested only there. Coordinations are Hoppe's effective ones.", "known_errors": ["Mean errors of r²SCAN+rVV10 against measurements at room temperature, with marks that were set beforehand: undoped wurtzites' stiffness, 5% on 15 values (mark 10%); undoped wurtzites' piezoelectric constants, 17% on 6 values (mark 20%); undoped wurtzites' static permittivity, 8% on 5 values (mark 15%); AlScN's stiffness, 5% on 14 values (mark 10%) and 8% on 6 changes with doping (mark 50%); AlScN's piezoelectric constants e, 10% on 11 values (mark 20%) and 22% on 2 changes with doping (mark 50%); AlScN's piezoelectric constants d, 13% on 7 values (mark 30%); d33 in wurtzite alloys other than AlScN, 57% on 4 values (mark 30%), which misses; their gain in d33, 37% on 6 changes with doping (mark 50%); AlN alloys' coupling, 36% on 7 values (mark 30%) and 65% on 2 changes with doping (mark 50%), which misses; AlN alloys' sound speed, 6% on 5 values (mark 7%) and 20% on 3 changes with doping (mark 50%); AlN alloys' static permittivity, 19% on 8 values (mark 20%); wurtzites' optical permittivity, 12% on 11 values (mark 10%) and 37% on 5 changes with doping (mark 50%), which misses.", "For AlN and its alloys alone, the sizes were off by these amounts: static permittivity −35 to +15% (9 values); constants e −13 to +24% (14 values); constants d −22 to +28% (9 values); coupling −4 to +94% (7 values); stiffness −16 to +14% (19 values); optical permittivity −6 to −3% (3 values).", "Most alloys' measured values are films' or resonators', and laboratories differ by up to about half, so that error may not all be the method's. Strained films, GaN's piezoelectric constants and hosts other than AlN, GaN and ZnO weren't checked against measurements.", "Against denser k-meshes, in three alloys, the semilocal permittivities, stiffnesses and e33 moved by 0.2% at most, and the shears' e by under 2%.", "In 8 polar cells VASP, along our DFT code's patterns of shifts, differed on average by 12.6% in the ions' part of ε33, 1.2% in e33 and 0.3% in C33.", "In 12 nitride alloys, the standard deviation between two or three quasi-random arrangements was 0 to 8% in e33, 1 to 12% in d33f and 0 to 5% in ε33."], "phases": {"wurtzite": {"static_permittivity_33": {"r²SCAN+rVV10": 10.68, "r²SCAN": 10.68, "PBEsol": 11.55, "LDA": 11.32}, "static_permittivity_11": {"r²SCAN+rVV10": 8.64, "r²SCAN": 8.68, "PBEsol": 9.23, "LDA": 9.01}, "optical_permittivity_33": {"r²SCAN+rVV10": 4.84, "r²SCAN": 4.81, "PBEsol": 5.32, "LDA": 5.23}, "optical_permittivity_11": {"r²SCAN+rVV10": 4.59, "r²SCAN": 4.57, "PBEsol": 5.0, "LDA": 4.92}, "e33_C_per_m2": {"r²SCAN+rVV10": 2.08, "r²SCAN": 2.01, "PBEsol": 2.18, "LDA": 2.3}, "e31_C_per_m2": {"r²SCAN+rVV10": -0.52, "r²SCAN": -0.49, "PBEsol": -0.56, "LDA": -0.59}, "e15_C_per_m2": {"r²SCAN+rVV10": -0.21, "r²SCAN": -0.19, "PBEsol": -0.23, "LDA": -0.25}, "d33f_pm_per_V": {"r²SCAN+rVV10": 8.14, "r²SCAN": 7.8, "PBEsol": 9.46, "LDA": 9.62}, "e31f_C_per_m2": {"r²SCAN+rVV10": -1.43, "r²SCAN": -1.34, "PBEsol": -1.6, "LDA": -1.72}, "thickness_coupling_kt2_percent": {"r²SCAN+rVV10": 15.2, "r²SCAN": 14.2, "PBEsol": 16.8, "LDA": 18.1}, "C33_GPa": {"r²SCAN+rVV10": 256, "r²SCAN": 257, "PBEsol": 231, "LDA": 239}, "C11_GPa": {"r²SCAN+rVV10": 326, "r²SCAN": 324, "PBEsol": 303, "LDA": 319}, "C12_GPa": {"r²SCAN+rVV10": 123, "r²SCAN": 120, "PBEsol": 120, "LDA": 128}, "C13_GPa": {"r²SCAN+rVV10": 111, "r²SCAN": 109, "PBEsol": 110, "LDA": 117}, "C44_GPa": {"r²SCAN+rVV10": 109, "r²SCAN": 109, "PBEsol": 99, "LDA": 104}, "sound_speed_along_c_km_per_s": {"r²SCAN+rVV10": 8.7, "r²SCAN": 8.7, "PBEsol": 8.37, "LDA": 8.48}, "gap_eV": {"r²SCAN+rVV10": 2.44, "r²SCAN": 2.45, "PBEsol": 2.1, "LDA": 2.08, "HSE06": 3.27}, "lattice_constants_A": {"r²SCAN+rVV10": [3.212, 4.982], "r²SCAN": [3.216, 4.993], "PBEsol": [3.221, 4.985], "LDA": [3.195, 4.94]}, "what_explains_them_in_r²SCAN+rVV10": {"c_over_a": 1.551, "mean_u": 0.3883, "least_and_most_buckling_of_a_column_A": [0.36, 0.66], "volume_per_cation_site_A3": 22.25, "density_g_per_cm3": 3.983, "by_element": {"Al": {"coordination": 3.9, "bond_A": 1.902, "bader_charge_e": 2.5, "born_charge_11_33_e": [2.6, 2.74], "shift_against_N_pm_per_MV_per_cm": 0.24, "shift_against_N_pm_per_percent_of_strain": 1.05}, "Mg": {"coordination": 3.9, "bond_A": 2.058, "bader_charge_e": 1.7, "born_charge_11_33_e": [1.82, 2.04], "shift_against_N_pm_per_MV_per_cm": 0.3, "shift_against_N_pm_per_percent_of_strain": 1.65}, "Ta": {"coordination": 3.9, "bond_A": 1.948, "bader_charge_e": 2.51, "born_charge_11_33_e": [3.64, 4.31], "shift_against_N_pm_per_MV_per_cm": 0.28, "shift_against_N_pm_per_percent_of_strain": 1.89}, "N": {"coordination": 3.9, "bond_A": 1.925, "bader_charge_e": -2.36, "born_charge_11_33_e": [-2.56, -2.75]}}, "mean_stress_in_the_plane_GPa": 3.7, "effective_polar_frequency_11_33_per_cm": [619, 553], "ions'_part_of_the_permittivity_33": {"linear": 5.84, "between fields of ±1 MV/cm": 5.84}, "with_the_ions_clamped": {"e33_C_per_m2": -0.4, "C33_GPa": 409}, "ions'_part_of_e33_C_per_m2": {"linear": 2.48, "between strains of ±0.5%": 2.48}}}}, "changes": {"from": "AlN with Mg on 16.7% of the cation sites and Ta on 8.33% of the cation sites, as a (0001) film at 0% biaxial strain", "the wurtzite phase's static permittivity along c": {"r²SCAN+rVV10": 0.35, "r²SCAN": 0.34, "PBEsol": 0.41, "LDA": 0.42, "methods_agree_on_the_sign": "yes"}, "the wurtzite phase's e33, in C/m²": {"r²SCAN+rVV10": 0.27, "r²SCAN": 0.26, "PBEsol": 0.28, "LDA": 0.3, "methods_agree_on_the_sign": "yes"}, "the wurtzite phase's d33 with its plane clamped, in pm/V": {"r²SCAN+rVV10": 1.76, "r²SCAN": 1.67, "PBEsol": 2.15, "LDA": 2.2, "methods_agree_on_the_sign": "yes"}, "the wurtzite phase's thickness coupling kt², in %": {"r²SCAN+rVV10": 4.0, "r²SCAN": 3.7, "PBEsol": 4.5, "LDA": 4.8, "methods_agree_on_the_sign": "yes"}, "the wurtzite phase's C33, in GPa": {"r²SCAN+rVV10": -29, "r²SCAN": -28, "PBEsol": -29, "LDA": -31, "methods_agree_on_the_sign": "yes"}}, "r²SCAN+rVV10_structure_of_the_wurtzite_phase": {"cell_A": [[9.635, 0.0, 0.0], [0.0, 11.125, 0.0], [0.0, 0.0, 9.965]], "fractional_positions": {"Al": "0.9995 0.0013 0.9982; 0.1608 0.2504 0.0005; 0.9970 0.1647 0.2483; 0.1568 0.4115 0.2519; 0.9973 0.0015 0.5006; 0.1578 0.2529 0.4938; 0.9923 0.1670 0.7525; 0.1560 0.4177 0.7548; 0.9974 0.5000 0.0008; 0.0020 0.6617 0.2544; 0.1628 0.9249 0.2561; 0.9952 0.4958 0.5023; 0.1556 0.7553 0.4987; 0.9915 0.6622 0.7518; 0.1591 0.9228 0.7567; 0.3323 0.1700 0.2601; 0.5034 0.4073 0.2551; 0.5060 0.2492 0.4914; 0.3338 0.4913 0.9995; 0.5062 0.7534 0.9902; 0.5030 0.9305 0.2580; 0.5070 0.7553 0.5008; 0.5067 0.9195 0.7529; 0.8310 0.2467 0.0003; 0.6697 0.1630 0.2522; 0.6716 0.9992 0.5001; 0.8337 0.2501 0.4997; 0.6747 0.1643 0.7516; 0.8344 0.4154 0.7517; 0.6669 0.4981 0.9938; 0.8403 0.7520 0.9918; 0.8357 0.9248 0.2525; 0.6736 0.4924 0.5071; 0.8396 0.7545 0.5030; 0.6775 0.6652 0.7542; 0.8360 0.9182 0.7533", "Mg": "0.1544 0.7555 0.9950; 0.3327 0.9997 0.0013; 0.5058 0.2509 0.0018; 0.3320 0.9982 0.4865; 0.5070 0.4156 0.7528; 0.3310 0.4895 0.4951; 0.6701 0.0001 0.9970; 0.8389 0.4098 0.2480", "Ta": "0.3309 0.1664 0.7375; 0.3294 0.6676 0.2490; 0.3321 0.6674 0.7517; 0.6714 0.6689 0.2433", "N": "0.0003 0.0001 0.1923; 0.1656 0.2484 0.1924; 0.9977 0.1647 0.4410; 0.1500 0.4128 0.4384; 0.9980 0.0037 0.6911; 0.1557 0.2552 0.6891; 0.9993 0.1690 0.9421; 0.1642 0.4167 0.9451; 0.0112 0.5072 0.1887; 0.1638 0.7525 0.2056; 0.9976 0.6641 0.4454; 0.1496 0.9118 0.4431; 0.9988 0.5001 0.6944; 0.1598 0.7514 0.6942; 0.9881 0.6576 0.9374; 0.1556 0.9246 0.9388; 0.3325 0.0025 0.2161; 0.5003 0.2456 0.2105; 0.3293 0.1821 0.4522; 0.5155 0.4145 0.4437; 0.3332 0.9930 0.6998; 0.5065 0.2390 0.6857; 0.3215 0.1774 0.9273; 0.5004 0.4284 0.9557; 0.3310 0.4961 0.2004; 0.4982 0.7566 0.1893; 0.3340 0.6796 0.4431; 0.5155 0.9099 0.4441; 0.3180 0.5047 0.7020; 0.5079 0.7460 0.6909; 0.3408 0.6607 0.9470; 0.5000 0.9054 0.9350; 0.6686 0.9975 0.2051; 0.8330 0.2363 0.1895; 0.6711 0.1636 0.4456; 0.8337 0.4152 0.4532; 0.6708 0.9976 0.6922; 0.8348 0.2512 0.6911; 0.6776 0.1713 0.9335; 0.8336 0.4158 0.9465; 0.6575 0.5059 0.1908; 0.8426 0.7516 0.1919; 0.6700 0.6658 0.4392; 0.8358 0.9150 0.4435; 0.6804 0.5082 0.6945; 0.8340 0.7521 0.6917; 0.6708 0.6681 0.9496; 0.8463 0.9101 0.9398"}}, "run_times": ["one phase's search with PET-MAD, and its r²SCAN+rVV10 relaxations in our DFT code, 2 runs (96 atoms): 186 to 250 s each on 8 vCPUs (AMD EPYC).", "one phase's r²SCAN+rVV10 relaxations in our DFT code as a clamped film, with starts and steps from PET-MAD (96 atoms): 178 s on 8 vCPUs (Intel Xeon).", "r²SCAN+rVV10 relaxations and responses to fields and strains, for 1 phase, in our DFT code (96 atoms): 593 s on 16 vCPUs (AMD EPYC).", "the phases relaxed again in r²SCAN, in our DFT code, with steps from PET-MAD (96 atoms): 92 s on 8 vCPUs (Intel Xeon).", "r²SCAN relaxations and responses to fields and strains, for 1 phase, in our DFT code (96 atoms): 619 s on 16 vCPUs (Intel Xeon).", "the phases relaxed again in PBEsol, in our DFT code, with steps from PET-MAD (96 atoms): 76 s on 8 vCPUs (AMD EPYC).", "PBEsol relaxations and responses to fields and strains, for 1 phase, in our DFT code (96 atoms): 610 s on 16 vCPUs (Intel Xeon).", "the phases relaxed again in LDA, in our DFT code, with steps from PET-MAD (96 atoms): 67 s on 8 vCPUs (AMD EPYC).", "LDA relaxations and responses to fields and strains, for 1 phase, in our DFT code (96 atoms): 402 s on 16 vCPUs (Intel Xeon).", "HSE06 single points in our DFT code, with a search for lower electronic states (96 atoms): 215 s on 16 vCPUs (Intel Xeon)."]}